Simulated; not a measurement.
{"formula": "SrCrSn2F8", "space_group": "Pmmm", "property": "altermagnetism and spin splitting", "method": {"name": "r²SCAN+U (U = 1 eV on Cr)", "program": "dft", "known_error": "Its classing of a given order agreed with a second analysis for all 137 antiferromagnets in our tests, so it is as sure as the calculated order and structure."}, "notes": ["The values leave out spin–orbit coupling.", "The remaining notes are on the crystal's structure and ground state.", "In our tests on five chlorides and bromides, the gap in r²SCAN with a U was up to 1.5 eV too narrow. We have tested no fluoride, whose gap may be several eV too narrow.", "r²SCAN+U can choose the wrong magnetic order, or give one to a crystal that really has none."], "structure": {"cell": {"a": 4.204, "b": 5.723, "c": 7.673}, "sites": [["Sr", "1a", 0, 0, 0], ["Cr", "1c", 0, 0, 0.5], ["Sn", "2t", 0.5, 0.5, 0.2668], ["F", "2o", 0.5, 0.2312, 0], ["F", "2p", 0.5, 0.2568, 0.5], ["F", "4u", 0, 0.2297, 0.2915]], "relaxed_in": "r²SCAN+U (U = 1 eV on Cr)", "starting_structure": "a calculated one from the Alexandria database"}, "values": {"is_altermagnet": false, "largest_spin_moment_within_a_sphere_μB": 3.23}, "ground_state": {"method": "r²SCAN+U", "program": "dft", "energy_above_hull_meV_per_atom": 163, "magnetic_order": "antiferromagnetic"}, "notes_on_the_results": {"notes": ["In the calculated order, spins are parallel out to 4.20 Å, and opposed in all of the Cr–Cr pairs at 5.72 Å and in all at 7.10 Å. The real crystal's pattern can be another.", "It isn't an altermagnet, since a translation takes one spin's atoms to the other's, which makes the two spins' bands the same at every k-point. None of the orders that were searched is one."]}}